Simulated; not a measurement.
{"formula": "Sr2Zn2As3", "space_group": "C2/m", "property": "vacancy", "of": {"defect": "Sr vacancy", "site": ["Sr", "4i", 0.2337, 0, 0.8369], "charge": 0}, "method": {"name": "r²SCAN supercell, relaxed in a fixed cell", "program": "dft", "known_error": "In 25 pure metals the vacancy's energy was 0.3 eV from the measured one on average and up to 1.1 eV off, and five vacancies other than O's in compounds with a gap were 0.2 to 1.1 eV too low; no alloy or metallic compound was checked, and of magnetic compounds only two oxides, whose O vacancies were 0.3 and 0.9 eV too high."}, "notes": ["It is in a supercell of 70 atoms that repeats every 12.0 Å.", "In the compound the chemical potential of Sr is at most its element's, and wherever it is lower, the vacancy costs less by as much.", "This functional tends to spread holes that may really be localised, with a distortion and a deep level, and no starting structure was made to localise a single one.", "Only the neutral defect was calculated, though in a crystal with a gap a charged one may cost less.", "An element's sites are numbered in the order in which the structure lists them."], "caution": "Some of these results are doubtful; see the notes after them.", "values": {"formation_energy_with_its_atom_put_in_its_element_eV": 3.24, "the_same_with_no_atom_moved_eV": 3.47, "element_as": "fcc Sr (space group Fm-3m, ferromagnetic in r²SCAN, unlike the real metal; the moments lower that metal by about 8 meV per Sr atom)", "change_of_net_moment_muB": 0.0}, "structure": {"cell": {"a": 16.28, "b": 4.28, "c": 11.967, "beta": 126.31}, "sites": [["Sr", "4i", 0.1069, 0, 0.4505], ["Sr", "4i", 0.2337, 0, 0.8369], ["Zn", "4i", 0.0879, 0, 0.1493], ["Zn", "4i", 0.4618, 0, 0.187], ["As", "4i", 0.109, 0, 0.9563], ["As", "4i", 0.3498, 0, 0.7059], ["As", "4i", 0.4252, 0, 0.3751]], "relaxed_in": "r²SCAN", "starting_structure": "a measured one from the Crystallography Open Database"}, "ground_state": {"method": "r²SCAN", "program": "dft", "energy_above_hull_meV_per_atom": 0, "magnetic_order": "none"}, "notes_on_the_results": {"notes": ["Of the sites that DFT relaxed, the cheapest is Sr2. In the unrelaxed cell, electrons or holes crowd the bands, for which our own rough estimate has taken 0.45 eV off. Without such corrections, relaxing gains 0.35 eV.", "Relaxing moves the nearest atoms: 6 As by 0.01 Å inwards on average; 5 Zn by up to 0.13 Å inwards.", "The crystal's gap in r²SCAN is 0.34 eV, and the vacancy leaves 2.0 holes in the valence band or near it. Electrons or holes crowd the band of so small a cell, and an estimate of that, 0.38 eV, has been taken off the energy. Even so, the vacancy's energy can lie 0.5 eV from a lone one's.", "A learned potential (PET-OMat) gave DFT its first guesses, and found no other low minimum by pushing the atoms around this vacancy. Eight further starting structures for DFT had a new bond between two of the vacancy's anions. Those gave no clearly lower form. Also relaxed: Sr1, 0.37 eV higher (its largest move is Zn's 0.22 Å).", "The remaining notes are on the crystal's structure and ground state.", "In r²SCAN, a gap as narrow as this crystal's is often half the real one, or less."]}, "run_times": {"this_property": ["The learned potential PET-OMat, relaxations of a supercell with a vacancy (69 atoms, 2 defect positions): 28 s on 16 vCPUs (Intel Xeon).", "r²SCAN relaxation in a fixed cell, 11 runs (8 k-points): from 41 s (69 atoms, 5 steps) to 2.8 min (69 atoms, 9 steps) on 16 vCPUs (Intel Xeon), summing to 17 min.", "r²SCAN single point, 23 runs (69 atoms): from 41 s (8 k-points) to 2.7 min (8 k-points, spin-polarised) on 16 vCPUs, summing to 32 min.", "r²SCAN single point, 2 runs (14 atoms): 8 s (40 k-points) and 89 s (160 k-points) on 4 vCPUs (Intel Xeon).", "Together these used 13 vCPU-hours.", "Its runs, timed or not, include those on the perfect crystal, but not any shared ones behind its element's energy."]}}